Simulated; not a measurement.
{"formula": "CaLaY2Fe", "space_group": "P4/mmm", "property": "plasma frequency and Fermi velocity", "method": {"name": "r²SCAN", "program": "The DFT code and BoltzTraP2 26.3.1", "known_error": "In our tests on 28 metals, its plasma frequencies missed the measured ones by 13% in the median and were mostly too high, most of all in the magnets Fe and FeSn, at 1.7 and 2.6 times the measured."}, "notes": ["BoltzTraP2 interpolated the bands from 723 irreducible k-points. The sums over the Fermi surface are at 300 K, without spin–orbit coupling, averaged over magnetic domains. The plasma frequency is Drude's, unscreened. All electrons are taken to have one mean free path λ, which isn't calculated. Correlations that make electrons heavier are left out.", "These are the figures of the magnetic order that is given, and can change much with that order.", "The remaining notes are on the crystal's structure and ground state.", "r²SCAN puts the magnetic metals Cr, Fe and Co too low in energy beside many of their compounds, so one that has been made can seem unstable, most of all where that element is among its competing phases.", "r²SCAN can give a metal moments that are too large, or that the real one lacks, and can choose the wrong order."], "caution": "The crystal's structure or ground state is in some doubt; see the notes after the results.", "structure": {"cell": {"a": 5.484, "c": 5.434}, "sites": [["Ca", "1a", 0, 0, 0], ["La", "1c", 0.5, 0.5, 0], ["Y", "2e", 0, 0.5, 0.5], ["Fe", "1d", 0.5, 0.5, 0.5]], "relaxed_in": "r²SCAN", "starting_structure": "a calculated one from the Alexandria database"}, "values": {"plasma_frequency_eV": 1.67, "rms_fermi_velocity_1e5_m_per_s": 2.2, "resistivity_times_mean_free_path_1e-16_ohm_m2": 42.1, "lowest_plasma_frequency_eV": 1.4, "highest_plasma_frequency_eV": 1.79, "resistivity_times_mean_free_path_along_best_axis_1e-16_ohm_m2": 37.0, "resistivity_times_mean_free_path_along_worst_axis_1e-16_ohm_m2": 57.9}, "ground_state": {"method": "r²SCAN", "program": "dft", "energy_above_hull_meV_per_atom": 180, "magnetic_order": "antiferromagnetic"}, "notes_on_the_results": {"notes": ["The plasma frequency is 1.79 eV in the ab plane and 1.40 along c, with a root mean square of 1.67. On their own k-mesh, these sums have 0.72 states per eV and atom at the Fermi level.", "The resistivity times λ is 37.0 × 10⁻¹⁶ Ω m² in the ab plane and 57.9 along c, with a harmonic mean of 42.1.", "The remaining notes are on the crystal's structure and ground state.", "In its magnetic order, a distortion strains the crystal by up to 1.6%, which is averaged out in the structure that is given."]}, "run_times": {"this_property": ["r²SCAN single point with band energies, 7 runs (10 atoms, 384 k-points, spin-polarised): from 36 s (bands at 47 k-points) to 1.8 min (bands at 723 k-points) on 16 vCPUs (AMD EPYC), summing to 8.6 min.", "BoltzTraP2, band interpolation and Boltzmann transport, 4 runs (10 atoms, 20 bands): from 3 s (47 irreducible k-points) to 7 s (723 irreducible k-points) on 4 vCPUs (AMD EPYC), summing to 16 s.", "Together these used 2.3 vCPU-hours."]}}